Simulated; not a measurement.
{"formula": "BiAl(BO3)2", "space_group": "C2", "property": "effective masses", "method": {"name": "r²SCAN without spin–orbit coupling or phonons, as the bare bands' conductivity masses, averaged over each edge's carriers at 300 K", "program": "The DFT code and BoltzTraP2 26.3.1", "known_error": "Without spin–orbit coupling, masses in compounds of Tl, Pb, Bi, Po or At can be far off, and in our tests on two lead chalcogenides were about four times the measured ones or more."}, "notes": ["A carrier's mass is the harmonic mean over directions.", "The distance to the next band is the least at one k-point, among the states within 0.1 eV of the edge.", "Spin–orbit coupling on its heavy atoms can change the masses markedly.", "Coordinates of k are in the reciprocal axes of the conventional cell.", "The remaining notes are on the crystal's structure and ground state.", "With spin–orbit coupling a gap in r²SCAN is usually too narrow, so it needn't be nearer the real one than the gap without."], "values": {"electron_mass_mₑ": 0.87, "electron_masses_by_direction_mₑ": {"at 3° from the normal to the ab plane": 0.68, "at 3° from a": 0.92, "along b": 1.1}, "electron_density_of_states_mass_mₑ": 0.85, "effective_density_of_conduction_states_at_300_K_per_cm3": 2e+19, "conduction_bottom_at": "zone-boundary point k = (0, 0, 0.5)", "distance_to_the_next_conduction_band_eV": 1.55, "hole_mass_mₑ": 2.7, "hole_masses_by_direction_mₑ": {"along a": 1.7, "along b": 2.4, "normal to the ab plane": 11}, "hole_density_of_states_mass_mₑ": 2.9, "effective_density_of_valence_states_at_300_K_per_cm3": 1.2e+20, "valence_top_at": "zone-boundary point k = (1, 0, −0.5)", "distance_to_the_next_valence_band_eV": 0.29}, "structure": {"cell": {"a": 7.521, "b": 5.416, "c": 6.883, "beta": 105.89}, "sites": [["Bi", "2a", 0, 0, 0], ["Al", "2b", 0, 0.7325, 0.5], ["B", "4c", 0.2474, 0.5785, 0.2807], ["O", "4c", 0.1011, 0.9245, 0.7102], ["O", "4c", 0.1571, 0.5525, 0.4228], ["O", "4c", 0.2059, 0.7332, 0.1169]], "relaxed_in": "r²SCAN", "starting_structure": "a calculated one, made by putting other elements into a structure from the Materials Project or the Crystallography Open Database and relaxing it with the learned potential PET-OMat"}, "ground_state": {"method": "r²SCAN", "program": "dft", "energy_above_hull_meV_per_atom": 26, "magnetic_order": "none"}, "notes_on_the_results": {"notes": ["The remaining notes are on the crystal's structure and ground state.", "Without spin–orbit coupling, a wide gap in r²SCAN of an oxide of Bi is typically within about 10% of the measured edge of absorption."]}, "run_times": {"this_property": ["r²SCAN single point with band energies (10 atoms, 75 k-points, bands at 115 k-points): 18 s on 4 vCPUs (AMD EPYC).", "r²SCAN single point with band energies, 4 runs (10 atoms, 75 k-points): from 5 s (bands at 320 k-points) to 10 s (bands at 286 k-points) on 16 vCPUs, summing to 32 s.", "BoltzTraP2, band interpolation and Boltzmann transport (10 atoms, 3 bands, 609 irreducible k-points): 8 s on 4 vCPUs (Intel Xeon).", "Together these used 10 vCPU-minutes."]}}